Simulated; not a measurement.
{"formula": "BaIn2Se4", "space_group": "I422", "property": "band gap", "method": {"name": "HSE06, without phonons or spin–orbit coupling, but for the values that name the coupling", "program": "dft", "known_error": "In our tests on 150 semiconductors to which it gave 1 to 4 eV, HSE06 missed the measured gap by 0.3 eV on average, and was up to about 1 eV too narrow in ionic ones."}, "notes": ["HSE06's band edges were sought on its k-mesh, at points where the ground state's bands lie at or near their edges, and where its own levels pointed to a narrower gap. So a place that symmetry doesn't fix is usually taken from those bands, and is only rough.", "The change that spin–orbit coupling makes to the gap is from HSE06 made self-consistent with it.", "In our tests on 16 gaps under 4 eV, HSE06 with the coupling was 0.2 eV narrower than measured on average, and it can be 1 eV narrower in an ionic crystal.", "Coordinates of k are in the reciprocal axes of the conventional cell."], "caution": "The crystal's structure or ground state is in some doubt; see the notes after the results.", "values": {"band_gap_eV": 2.86, "gap_type": "indirect, but nearly direct", "valence_top_at": "near k = (0.18, 0.18, 0)", "conduction_bottom_at": "near k = (0, 0, 0.5)", "least_direct_gap_eV": 2.88, "least_direct_gap_at": "Γ", "band_gap_with_spin_orbit_eV": 2.71, "valence_top_with_spin_orbit_at": "Γ", "least_direct_gap_with_spin_orbit_eV": 2.72}, "measured": ["Measured on BaIn2Se4 (Fddd): band gap 2.62 eV (single crystal, 11 K, optical energy gap)."], "structure": {"cell": {"a": 8.036, "c": 6.711}, "sites": [["Ba", "2a", 0, 0, 0], ["In", "4c", 0, 0.5, 0], ["Se", "8j", 0.1755, 0.6755, 0.25]], "relaxed_in": "r²SCAN+rVV10", "starting_structure": "a calculated one from the Alexandria database"}, "ground_state": {"method": "r²SCAN+rVV10", "program": "dft", "energy_above_hull_meV_per_atom": 28, "band_gap_eV": 2.37, "magnetic_order": "none"}, "notes_on_the_results": {"notes": ["The remaining notes are on the crystal's structure and ground state.", "The crystal lies 28 meV per atom above another structure of this formula, one from the Materials Project in space group Fddd."]}, "run_times": {"this_property": ["HSE06 single point with band energies (7 atoms, 45 k-points, bands at 7 k-points): 19 s on 16 vCPUs (AMD EPYC).", "r²SCAN+SOC single point with band energies (7 atoms, 3×3×3 k-mesh, with a search for the band edges over many further k-points): 9 s on 16 vCPUs (AMD EPYC).", "HSE06+SOC single point with band energies (7 atoms, 45 k-points, bands at 2 k-points): 1.7 min on 16 vCPUs (AMD EPYC).", "r²SCAN single point, 2 runs (7 atoms): 6 s (45 k-points) and 12 s (192 k-points) on 4 vCPUs (AMD EPYC).", "r²SCAN single point with band energies, 3 runs (7 atoms, 45 k-points): from 7 s (bands at 7 k-points) to 10 s (bands at 21 k-points) on 4 vCPUs (AMD EPYC), summing to 26 s.", "Together these used 37 vCPU-minutes."]}}